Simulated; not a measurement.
{"material": "amorphous Hf₆₂Y₃₈ oxynitride with 41% N", "nominal_atomic_percent": {"Hf": 24.78, "N": 24.61, "O": 35.42, "Y": 15.19}, "how_its_cells_were_made": "The learned potential PET-MAD-S 1.6 cooled 6 melts of about 100 atoms (starting temperature 4400 to 4500 K) at 98 to 890 K/ps, with its pressure corrected to DFT's, to 45% of their starting temperature, and then to 300 K in a few ps. VASP, in r²SCAN+rVV10 without spin, then relaxed each glass's atoms and volume at 0 K. Springs kept the hot anions from pairing. So fast a quench leaves more disorder than a real glass has, and the composition may really crystallise or unmix.", "cell": "Number 3 of 6. One cell's values scatter about the glass's.", "atoms_in_the_cell": {"Hf": 25, "N": 25, "O": 35, "Y": 15}, "structure": {"method": "A learned potential's quench, last relaxed in r²SCAN+rVV10 by our DFT code.", "cubic_cell_side_angstrom": 11.094, "positions_angstrom": {"Hf": [[3.55, 5.08, 3.02], [9.28, 8.98, 2.49], [0.28, 10.25, 4.41], [2.96, 6.91, 0.27], [10.1, 7.33, 5.76], [1.61, 2.4, 3.43], [5.27, 7.69, 2.58], [8.97, 3.56, 0.3], [3.79, 8.33, 5.58], [6.1, 2.92, 3.4], [4.47, 9.79, 0.21], [1.88, 7.95, 3.15], [1.4, 6.65, 8.52], [1.44, 9.79, 7.42], [10.07, 9.11, 9.24], [7.51, 11.09, 4.5], [9.39, 0.7, 7.03], [6.9, 3.01, 8.83], [6.64, 8.66, 5.97], [0.99, 3.69, 0.35], [9.65, 1.75, 3.23], [1.16, 1.29, 9.08], [0.07, 5.22, 3.4], [3.47, 4.22, 8.79], [8.14, 6.17, 8.19]], "N": [[5.59, 9.07, 4.19], [3.93, 3.41, 6.97], [5.0, 9.52, 6.85], [3.26, 6.26, 9.42], [0.19, 2.07, 7.54], [9.67, 8.99, 4.53], [1.49, 4.9, 7.64], [0.6, 10.37, 9.27], [2.2, 9.49, 4.76], [1.91, 4.39, 4.03], [5.61, 2.85, 1.49], [10.76, 2.52, 10.5], [7.7, 10.34, 6.41], [2.22, 2.55, 1.6], [11.0, 8.14, 7.6], [8.49, 10.99, 2.62], [3.58, 7.0, 3.86], [5.08, 7.59, 0.35], [5.7, 5.75, 2.74], [10.54, 4.43, 1.48], [5.79, 1.09, 4.31], [5.19, 3.71, 9.77], [10.72, 3.25, 4.17], [3.05, 8.83, 1.56], [8.88, 1.39, 5.06]], "O": [[5.96, 1.35, 8.1], [0.63, 6.98, 4.54], [8.08, 7.23, 6.39], [6.63, 10.08, 10.88], [4.94, 0.17, 1.51], [8.52, 4.46, 9.53], [7.4, 8.01, 2.2], [9.75, 9.01, 0.32], [0.01, 10.75, 6.32], [1.21, 7.86, 10.54], [1.46, 6.41, 1.86], [0.33, 0.75, 3.16], [8.86, 10.55, 8.7], [4.5, 3.74, 4.19], [8.61, 2.48, 7.6], [6.84, 7.77, 8.79], [3.46, 5.07, 0.94], [5.13, 6.92, 6.41], [6.91, 4.68, 7.48], [2.53, 0.44, 7.7], [0.6, 5.3, 10.11], [0.33, 9.29, 2.49], [7.91, 5.39, 0.76], [4.47, 9.71, 9.37], [9.5, 5.66, 4.59], [8.26, 2.71, 2.1], [9.74, 5.45, 7.2], [7.69, 2.13, 10.51], [9.83, 6.97, 2.38], [2.82, 1.38, 4.67], [9.2, 7.17, 9.7], [2.62, 8.06, 7.35], [2.39, 2.85, 9.83], [7.22, 4.19, 4.57], [2.83, 0.06, 10.97]], "Y": [[4.33, 1.18, 6.6], [3.91, 2.02, 0.3], [6.53, 10.42, 8.53], [7.37, 8.01, 11.0], [9.0, 3.75, 5.7], [7.97, 5.83, 2.92], [10.55, 3.9, 8.59], [10.56, 6.63, 0.39], [1.75, 3.4, 6.17], [7.07, 0.84, 1.06], [5.41, 4.85, 5.89], [4.65, 7.77, 8.52], [1.17, 9.91, 0.47], [5.71, 4.89, 0.51], [4.11, 10.93, 3.51]]}}, "density": {"method": "The volume that VASP's r²SCAN+rVV10 gave after the learned potential's quench.", "known_error": "It was 4% from the measured density (root mean square) in 45 oxide glasses and dense films.", "g_per_cm3": 8.16}, "thermal_conductivity": {"method": "Calculated by the harmonic theory of Allen and Feldman, in r²SCAN+rVV10 without spin, by our plane-wave PAW DFT code. That relaxed the cell's atoms again at its volume, to 0.003 eV/Å, and found its force constants by perturbation theory, at 500 eV and Γ. They were interpolated to 4×4×4 wavevectors, with the long-ranged forces of the Born charges. A mode's diffusivity sums its couplings to the others by the heat flux, and we gave that sum's delta function a Gaussian's standard deviation of 1 meV, which is four spacings of the lower half of the modes. The modes have Bose–Einstein statistics, and the structure is frozen at every temperature. Anharmonicity, the long free paths of sound waves, any electrons' heat and a film's interfaces are left out.", "known_error": "It usually reads low, and it failed its check on films. For about 55 bulk oxide glasses at room temperature, it gave a median 0.8 of the measured value, and 0.65 to 1.1 for eight in ten. About a quarter of those were measured as diffusivities, which we multiplied by our own heat capacities. For 19 oxide and nitride films the median was 0.8 too, but that range was 0.5 to 1.6, and it predicted the changes between one laboratory's films no better than assuming none. In–Zn and In–Ga–Zn oxides read 0.45 to 0.75, and no oxide of Hf or Zr could be checked. Other temperatures are nearly unchecked, and the cold values can be much lower still, as Si₃N₄'s was at 100 K.", "cautions": ["Some of these results are doubtful; see the notes after them."], "at_300_k_w_per_m_k": 0.789, "along_x_y_and_z_at_300_k_w_per_m_k": [0.788, 0.783, 0.796], "by_temperature_w_per_m_k": {"100 K": 0.415, "150 K": 0.558, "200 K": 0.662, "250 K": 0.736, "300 K": 0.789, "400 K": 0.853, "500 K": 0.889, "600 K": 0.91}, "notes_on_the_results": {"cautions": ["In this cell, the Bragg reflections are near or over our limit for a glass, so there may be some crystalline order."]}}, "dielectric_response": {"method": "Perturbation theory in r²SCAN+rVV10 by our DFT code, on a shifted 2×2×2 mesh, with the ions' part from the harmonic modes at Γ. One soft mode can dominate that part in a cell.", "known_error": "These weren't themselves checked against measurements. In 356 oxide cells both constants were a median 2% above those of a method in VASP, whose static constant erred by about 25% against measured oxides. That one was 1.6 to 1.8 times too high for five of nine films with much La or Zr, and only 0.4 to 0.6 of the four highest measured constants, those of Nb₂O₅, SrTa₂O₆, LaLuO₃ and a bismuth borate.", "electronic_dielectric_constant": 5.49, "static_dielectric_constant": 23.6, "mean_born_charges_e": {"Hf": 4.62, "N": -3.19, "O": -2.66, "Y": 3.81}}, "notes_on_the_results": {"remarks": ["3 of the 6 melts showed Bragg peaks at first, and ended amorphous only when cooled again, faster."]}, "run_times": ["r²SCAN+rVV10 relaxation, perturbation theory with a field and Allen–Feldman sums in our DFT code (100 atoms): 1,031 s on 16 vCPUs (AMD EPYC)."]}